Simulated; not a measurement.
{"formula": "ZnAl2O4", "space_group": "Fd-3m", "property": "the optical frequencies, with the atoms that move in each", "method": {"name": "lattice dynamics at Γ, starting from the crystal as relaxed in vdW-DF3-opt2", "program": "VASP 6.6.1", "run_in": "vdW-DF3-opt2", "as_run": ["VASP calculated the vibrations at Γ from displacements in vdW-DF3-opt2, for the relaxed crystal."], "in_general": "The harmonic frequencies at the zone centre of the primitive cell are calculated in the ground state's own method and magnetic order, for a metal or an insulator. They leave out the longitudinal shift, anharmonicity and the rest of the zone, so they can't show that a crystal is stable. Against 15 or more crystals' measurements, r²SCAN's and HSE06's highest frequency was typically 2 or 3% off, more if soft. Our DFT code gives the force constants, or VASP the forces on displaced atoms, from which our own scripts take them. The scripts impose the crystal's symmetry and the acoustic sum rule, and find the modes."}, "notes": ["VASP calculated the vibrations at Γ from displacements in vdW-DF3-opt2, for the relaxed crystal."], "structure": {"origin_choice": 2, "cell": {"a": 8.121}, "sites": [["Zn", "8a", 0.125, 0.125, 0.125], ["Al", "16d", 0.5, 0.5, 0.5], ["O", "32e", 0.2641, 0.2641, 0.2641]], "relaxed_in": "vdW-DF3-opt2", "starting_structure": "a measured one from the Crystallography Open Database"}, "values": {"lowest_optical_vibration_at_Γ_in_cm⁻¹": 189, "highest_vibration_at_Γ_without_the_longitudinal_shift_in_cm⁻¹": 752}, "notes_on_the_results": {"notes": ["Optical vibrations at Γ in cm⁻¹, each with the element that has the largest share of its kinetic energy: 189 (×3, 94% Zn), 213 (×3, 56% Zn), 246 (×3, 78% Al), 355 (×3, 100% O), 387 (×2, 99% Al), 413 (×2, 100% O), 463 (×3, 78% O), 474 (×3, 61% Al), 492 (×3, 95% O), 533 (×3, 52% O), 586 (×2, 99% O), 637 (×3, 99% O), 641 (×3, 55% O), 654 (99% Al), 745 (99% O), 752 (100% O). In a polar crystal these are the transverse frequencies.", "Each element's frequency in cm⁻¹, if one of its atoms moved in every primitive cell, all in step, with the other atoms held, as a root mean square over sites and directions: Zn 220, Al 444 and O 515. The root mean square of all the frequencies at Γ, with the three acoustic ones as zero, is 464 cm⁻¹."]}, "run_times": {"this_calculation": ["VASP, vdW-DF3-opt2 forces in one displaced cell for Γ phonons, 4 runs (14 atoms, 4×4×4 k-mesh): 70 to 96 s each on 16 vCPUs, summing to 5.2 min."]}}